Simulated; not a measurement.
{"formula": "K2CuIn3Se6", "space_group": "C2/c", "property": "relaxed structure and ground state", "method": {"name": "HSEsol", "program": "dft", "in_general": "The crystal is relaxed with density functional theory in a plane-wave PAW code, using HSEsol, a hybrid of PBEsol with a quarter of exact exchange at short range, with spin. DFT starts from a learned potential's guess (PET-MAD or PET-OMat) where that lies near the starting structure, and from the starting structure too where the guess goes far. A few collinear magnetic orders are tried wherever a moment survives, and the relaxation keeps the starting symmetry unless such an order lowers it. All this is at 0 K, for perfectly ordered crystals, without zero-point energy, spin–orbit coupling, a Hubbard U or long-range dispersion forces. Here r²SCAN relaxes each crystal first and searches its magnetic orders. HSEsol then relaxes it again on a coarser k-mesh, and its energy is corrected to the usual mesh by the change that r²SCAN shows between the two. In HSE06, where we tested it, that leaves an error of about 2 meV per atom in an insulator, and up to 20 in a metal. Where both functionals give a crystal no moments and a gap of over 0.15 eV, and r²SCAN shows that the coarser mesh displaces its structure, that is corrected in the same way.", "caveats": ["HSEsol keeps HSE06's screening length, which HSE06's authors chose partly by its agreement with 13 solids' measured band gaps, and this crystal may have been among them."]}, "values": {"volume_Å3_per_atom": 28.75, "density_g_per_cm3": 4.62, "formation_energy_eV_per_atom": -0.89, "band_gap_eV": 1.83, "least_direct_gap_eV": 1.83, "magnetic_order": "none"}, "structure": {"cell": {"a": 11.435, "b": 11.441, "c": 21.293, "beta": 97.76}, "sites": [["K", "8f", 0.0683, 0.1736, 0.0825], ["K", "8f", 0.1524, 0.4526, 0.4177], ["Cu", "8f", 0.2499, 0.1869, 0.75], ["In", "4e", 0, 0.0618, 0.25], ["In", "4e", 0, 0.564, 0.25], ["In", "8f", 0.034, 0.1871, 0.884], ["In", "8f", 0.2164, 0.4367, 0.6156], ["Se", "8f", 0.0651, 0.3188, 0.5409], ["Se", "8f", 0.1034, 0.4231, 0.1798], ["Se", "8f", 0.1232, 0.0586, 0.6805], ["Se", "8f", 0.1383, 0.2032, 0.3201], ["Se", "8f", 0.1584, 0.3156, 0.8194], ["Se", "8f", 0.1704, 0.0553, 0.9591]], "relaxed_in": "HSEsol", "starting_structure": "a measured one from the Crystallography Open Database", "before_relaxation": {"space_group": "C2/c", "cell": {"a": 11.445, "b": 11.495, "c": 21.263, "beta": 97.68}, "sites": [["K", "8f", 0.0791, 0.1844, 0.0826], ["K", "8f", 0.1632, 0.4406, 0.4174], ["Cu", "8f", 0.2488, 0.1874, 0.75], ["In", "4e", 0, 0.061, 0.25], ["In", "4e", 0, 0.5635, 0.25], ["In", "8f", 0.0342, 0.1876, 0.8851], ["In", "8f", 0.2164, 0.4371, 0.6147], ["Se", "8f", 0.0756, 0.309, 0.5404], ["Se", "8f", 0.1019, 0.4243, 0.1793], ["Se", "8f", 0.1211, 0.058, 0.6795], ["Se", "8f", 0.137, 0.2011, 0.3208], ["Se", "8f", 0.1568, 0.3178, 0.8204], ["Se", "8f", 0.1812, 0.0665, 0.9599]]}}, "measured": ["Measured at an unlisted temperature: a = 11.445 Å, b = 11.495 Å, c = 21.263 Å and β = 97.68° (Ma et al., Inorganic Chemistry, 2003; COD 4313155). The relaxed volume is 0.4% smaller. In the measured cell, the relaxed fractional coordinates put every atom within 0.19 Å of its measured place."], "notes_on_the_results": {"notes": ["Relaxed K₂CuIn₃Se₆: space group C2/c, 48 atoms in the primitive cell, 28.75 Å³ per atom, 4.62 g/cm³", "Neighbours: K1 and K2 have 7 Se at 3.30 to 3.80 Å [1 more Se at 4.48 Å]. Cu has 4 Se (2 at 2.42 and 2 at 2.44 Å) [CuSe₄ tetrahedron, angles 105 to 118°]. In1, In2, In3 and In4 have 4 Se at 2.57 to 2.59 Å [InSe₄ tetrahedron, angles 103 to 116°]. Se1 and Se6 have 2 In at 2.57 Å (104° apart) and 3 K (2 at 3.30 to 3.31 and 1 at 3.79 to 3.80 Å). Se2, Se3, Se4 and Se5 have 1 Cu at 2.42 to 2.44 Å, 2 In at 2.57 to 2.59 Å and 2 K at 3.37 to 3.52 Å. The shortest K–In distance is 3.97 Å.", "Formation energy: −0.890 eV per atom, from bcc K (space group Im-3m), fcc Cu (space group Fm-3m), tetragonal In (space group I4/mmm) and trigonal Se (space group P3_121).", "Magnetism: no moments.", "r²SCAN had relaxed the crystal to 29.52 Å³ per atom.", "Band gap (HSEsol): 1.83 eV, direct, at Γ. On this structure r²SCAN's gap is 1.22 eV, and direct."]}, "run_times": {"this_calculation": ["The learned potential PET-MAD, first guess at the structure, which DFT may not use (48 atoms): 8 s on 4 vCPUs (AMD EPYC).", "r²SCAN single point, 4 runs (48 atoms): from 18 s (9 k-points, spin-polarised) to 2.2 min (64 k-points) on 16 vCPUs (AMD EPYC), summing to 3.6 min.", "r²SCAN single point, 2 runs (48 atoms, 4 k-points): 74 to 90 s each on 4 vCPUs (Intel Xeon).", "r²SCAN relaxation, 3 runs (48 atoms): from 29 s (9 k-points, 7 steps) to 3.9 min (64 k-points, 5 steps) on 16 vCPUs, summing to 5.9 min.", "HSEsol relaxation (48 atoms, 4 k-points, 5 steps): 23 min on 32 vCPUs (AMD EPYC).", "HSEsol single point, 2 runs (48 atoms, 4 k-points): 10 to 15 min each on 32 vCPUs (AMD EPYC).", "r²SCAN single point with band energies, 2 runs (48 atoms, 9 k-points): 14 s (bands at 5 k-points) and 46 s (bands at 40 k-points) on 16 vCPUs (AMD EPYC).", "Together these used 29 vCPU-hours."]}}